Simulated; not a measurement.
{"formula": "TiRuO4", "space_group": "Cmmm", "property": "orbital make-up of the electronic states", "method": {"name": "r²SCAN, with Löwdin's projections of the states", "program": "our DFT code", "known_error": "In our tests on 61 crystals, our DFT code and VASP agreed within 0.05 eV on a centre and 1 point on a share nine times in ten, but another choice of orbitals often changes a share by 10 to 60% of itself, and typically moves a centre by 0.1 eV, or by 0.3 for an early metal's d and 0.7 for a metal's p."}, "notes": ["Our DFT code projects the states on free atoms' orbitals, made orthogonal by Löwdin's method, and our own script averages over energy, so counts and shares are approximate.", "A shell's centre is the mean energy of the middle 80% of its filled states, over all its element's atoms, and its marks are the means around their 10% and 90% points. Its count includes its share of the bonds, so a formally empty shell has one too.", "What a shell has below the lowest energy that is counted, as in the 2s bands of N, O and F, is left out, so its count can be short.", "Energies are from the Fermi level, and states are counted down to −12 eV. A shell may have gaps between its marks, so its centre is a mean and needn't be a level. Weight in a distant band can pull a mark far out, and the centre too.", "Densities of states are of both spins, and are converged to about 5%, except beside narrow peaks and in dips. Those at the Fermi level are averaged over about 0.1 eV, so beside a steep edge they take in its tail.", "The rest of the states lies in shells that aren't named, such as most elements' outer s, or in no orbital, as between the atoms. Most metals' empty p shells aren't projected on, so their neighbours' counts and shares take in part of that weight.", "The remaining notes are on the crystal's structure and ground state.", "Without a U, r²SCAN can turn an insulating oxide or halide with moments into a metal.", "r²SCAN can give a metal moments that are too large, or that the real one lacks, and can choose the wrong order."], "caution": "The crystal's structure or ground state is in some doubt; see the notes after the results.", "structure": {"cell": {"a": 6.427, "b": 6.457, "c": 3.051}, "sites": [["Ti", "2a", 0, 0, 0], ["Ru", "2c", 0.5, 0, 0.5], ["O", "4h", 0.1941, 0, 0.5], ["O", "4i", 0, 0.3041, 0]], "relaxed_in": "r²SCAN", "starting_structure": "a calculated one from the Alexandria database"}, "values": {"filled_shells": {"Ti 3d": {"electrons_per_atom": 1.9, "centre_eV": -5.16, "lower_mark_eV": -7.2, "upper_mark_eV": -2.1}, "Ru 4d": {"electrons_per_atom": 5.8, "centre_eV": -3.81, "lower_mark_eV": -7.2, "upper_mark_eV": -0.6}, "O 2p": {"electrons_per_atom": 4.9, "centre_eV": -4.71, "lower_mark_eV": -7.1, "upper_mark_eV": -2.3}}, "states_at_the_fermi_level_per_eV_per_atom": 0.1, "mean_states_per_eV_per_atom_in_ranges_from_the_fermi_level": {"−1.5 to 0 eV": 0.4, "−0.3 to 0 eV": 0.14, "0 to 0.3 eV": 0.3, "0 to 1.5 eV": 0.41}, "shares_at_the_fermi_level_percent": {"Ru 4d": 65, "O 2p": 18, "Ti 3d": 15, "the rest": 1}, "states_at_the_fermi_level_per_eV_per_atom_of_its_element": {"Ti 3d": 0.094, "Ru 4d": 0.4, "O 2p": 0.029}}, "ground_state": {"method": "r²SCAN", "program": "our DFT code", "energy_above_hull_meV_per_atom": 62, "magnetic_order": "antiferromagnetic"}, "notes_on_the_results": {"notes": ["Within 1.5 eV of the Fermi level the density of states, per eV and atom and averaged over about 0.1 eV, is highest (0.80) at −1.25 eV. It stays above half of that from −1.58 to −1.02 eV. Within 1.5 eV of the Fermi level it is lowest (0.10) at −0.05 eV.", "The remaining notes are on the crystal's structure and ground state.", "Against the structure on which the magnetic orders were first compared, the lowest one's relaxation strains the crystal by up to 3.0%.", "The ground state leaves out spin–orbit coupling, which is strong on Ru, and can change or remove the moments, and with them the order and any gap."]}, "run_times": {"this_property": ["Our DFT code, r²SCAN single point with density of states (12 atoms, 384 k-points, 2,475-point k-mesh for the density of states, spin-polarised): 40 s on 16 vCPUs (AMD EPYC)."]}}